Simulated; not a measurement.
{"formula": "La7AgMn8O24", "space_group": "Pm-3m", "property": "Bader charges", "method": {"name": "r²SCAN+U (U = 1.7 eV on Mn), with Bader's analysis of the density", "program": "our DFT code", "known_error": "In our tests on over 100 crystals, our DFT code's and VASP's mean charges of an element differed by 0.01 e in the median, and by about 0.3 e at most, in perchlorates, where our DFT code's match a calculation with all the electrons."}, "notes": ["A Bader charge is not an oxidation state: in a salt it's usually smaller, and in an alloy it also counts how the atoms share the space.", "Our own script averages the atoms' charges, and gives any maximum of the density on a bond between two like atoms of a non-metal or metalloid to those atoms.", "Electrons between the atoms, as in an electride, count as an atom's unless the density has a maximum there.", "The remaining notes are on the crystal's structure and ground state.", "The search of magnetic orders also led to another form, with space group P4/mmm and 11.72 Å³ per atom, which is 3 meV per atom lower.", "r²SCAN+U can choose the wrong magnetic order, or give one to a crystal that really has none."], "caution": "The crystal's structure or ground state is in some doubt; see the notes after the results.", "values": {"mean_charges_e": {"Ag": 0.69, "La": 2.17, "Mn": 1.86, "O": -1.28}, "mean_basin_volumes_Å3": {"Ag": 17.9, "La": 17.4, "Mn": 6.9, "O": 11.3}}, "structure": {"cell": {"a": 7.76}, "sites": [["Ag", "1a", 0, 0, 0], ["La", "1b", 0.5, 0.5, 0.5], ["La", "3c", 0, 0.5, 0.5], ["La", "3d", 0.5, 0, 0], ["Mn", "8g", 0.2487, 0.2487, 0.2487], ["O", "12i", 0, 0.2598, 0.2598], ["O", "12j", 0.5, 0.2519, 0.2519]], "relaxed_in": "r²SCAN+U (U = 1.7 eV on Mn)", "starting_structure": "a calculated one from the Open Quantum Materials Database"}, "ground_state": {"method": "r²SCAN+U", "program": "our DFT code", "energy_above_hull_meV_per_atom": 27, "magnetic_order": "ferromagnetic"}, "notes_on_the_results": {"notes": ["The remaining notes are on the crystal's structure and ground state.", "The Mn ions lie on a symmetry axis and, by a rough count from the net moment, may have their d level partly filled, and no run started from a Jahn–Teller distortion that alternates from ion to ion. So r²SCAN+U could have missed a gap that needs such a distortion, or an order of the orbitals or charges.", "The crystal comes out as a metal with its U, which suits insulators: a U favours moments, and an order of charges or orbitals that would open a gap can be missed."]}, "run_times": {"this_property": ["Our DFT code, r²SCAN+U single point with Bader charges (40 atoms, 256 k-points, spin-polarised): 1.8 min on 16 vCPUs (Intel Xeon)."]}}